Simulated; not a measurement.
{"formula": "VWO4", "space_group": "Pbcn", "property": "lattice thermal conductivity", "of": {"temperature_K": 300}, "method": {"name": "harmonic phonons by finite displacements in r²SCAN+U", "program": "Our DFT code for the forces and phonopy 4.13 for the interpolation, with our own scripts for the force constants and sums", "known_error": "In our tests of r²SCAN, 11 of 136 crystals with a measured structure had an imaginary mode, and in 7 crystals whose lowest mode was at 20i to 73i cm⁻¹, VASP's lay within 9 cm⁻¹ of it."}, "notes": ["The electrons are smeared by 0.15 eV, which weakens any anomaly that comes from the Fermi surface.", "r²SCAN can invent an imaginary mode in a magnetic metal: in our test it gave a stable ferromagnet (hcp Co) a large one, in two programs.", "The k-points can move a metal's low modes far: in our tests a denser mesh raised one by half in one metal, and made a large imaginary one real in another.", "The values leave out spin–orbit coupling.", "The remaining notes are on the crystal's structure and ground state.", "The magnetic orders were compared without spin–orbit coupling, which is strong on W, and can change which is lowest.", "r²SCAN+U can choose the wrong magnetic order, or give one to a crystal that really has none."], "caution": "Some of these results are doubtful; see the notes after them.", "values": {"conductivity_W_per_m_K": null}, "structure": {"cell": {"a": 4.505, "b": 11.538, "c": 4.902}, "sites": [["V", "4c", 0, 0.0633, 0.25], ["W", "4c", 0, 0.322, 0.25], ["O", "8d", 0.232, 0.1918, 0.0752], ["O", "8d", 0.247, 0.0658, 0.5804]], "relaxed_in": "r²SCAN+U (U = 1 eV on V and 3 eV on W)", "starting_structure": "a calculated one from the Materials Project"}, "ground_state": {"method": "r²SCAN+U", "program": "our DFT code", "energy_above_hull_meV_per_atom": 51, "magnetic_order": "ferromagnetic"}, "notes_on_the_results": {"notes": ["No conductivity was calculated, since the Boltzmann equation needs every phonon to be real.", "The imaginary modes weren't calculated again with more k-points, although too few can make one where the bands are steep.", "There are imaginary modes at 2 of the 8 wavevectors that were calculated. The lowest calculated mode is 771i cm⁻¹ at Γ. It has 88% of its kinetic energy on O. O moves furthest. So the crystal, as calculated, would distort at 0 K. But the noise in the force constants is put at 0.84 eV/Å², far above the usual. With a Hubbard U that can mean that the slightest shifts rearrange the electrons, so that the forces aren't proportional to them. The size of that frequency then means little.", "With a Hubbard U, so large an imaginary mode, beside unusually noisy force constants, probably means that the electrons' calculated state is itself unstable, or nearly so, to an order of charges or orbitals that its cell or symmetry leaves out. It then doesn't show that the real crystal distorts. So none of its frequencies counts as a value.", "The remaining notes are on the crystal's structure and ground state.", "The crystal lies 51 meV per atom above another structure of this formula, one built by analogy with a form of CrWO₄, in space group Cmmm.", "The crystal comes out as a metal with its U, which suits insulators: a U favours moments, and an order of charges or orbitals that would open a gap can be missed."]}, "run_times": {"this_property": ["Our DFT code, r²SCAN+U single point, 85 runs (spin-polarised): from 38 s (24 atoms, 192 k-points) to 4.5 min (48 atoms, 96 k-points) on 16 vCPUs, summing to 4.3 h.", "phonopy, phonon spectrum and thermal properties from given force constants (24 atoms): 2 s on 4 vCPUs (AMD EPYC).", "phonopy, phonon density of states from given force constants (24 atoms): 2 s on 4 vCPUs (AMD EPYC).", "Together these used 70 vCPU-hours."]}}